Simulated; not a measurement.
{"formula": "TaMn3Ni12", "space_group": "P4/mmm", "property": "relaxed structure and formation energy", "method": {"name": "r²SCAN", "program": "dft", "known_error": "On magnetic metals in our tests, it missed measured formation enthalpies by 0.08 eV per atom and volumes by 2% on average. Its competing phases and elements may have used any of our builds. Put on one zero, their energies agreed within 0.13 meV per atom in nine of ten, but about one magnetic run in fifty ended in another state."}, "notes": ["A learned potential took the relaxation's first steps, and DFT finished it. No distortion of lower symmetry was looked for, except any that an order of spins or orbitals brings, so the crystal may be unstable against one.", "The values with spin–orbit coupling rest on a further run, with no atom moved and the spins started along c. All the others leave it out.", "The hull is built from a list of measured and predicted phases of these elements, in the same method. Most of those were relaxed by a learned potential and then loosely by DFT, which in a few left the potential's cell as it was.", "In our tests the cohesive energies of 22 transition metals missed by 0.4 eV per atom on average, and a compound carries its elements' errors in proportion.", "The states at the Fermi level are averaged over about 0.1 eV.", "A label such as Mn1 counts that element's sites, in the structure's order.", "The formation energy is relative to bcc Ta, antiferromagnetic δ-Mn (lower in r²SCAN than its usual form) and ferromagnetic fcc Ni.", "Our list of phases has no other structure of this formula, so none was compared.", "r²SCAN can give a metal moments that are too large, or that the real one lacks, and can choose the wrong order."], "caution": "Some of these results are doubtful; see the notes after them.", "values": {"formation_energy_eV_per_atom": -0.229, "energy_above_hull_meV_per_atom": 8, "cohesive_energy_eV_per_atom": 4.82, "band_gap_eV": 0.0, "states_at_fermi_level_per_eV_per_atom": 0.55, "unenhanced_sommerfeld_coefficient_mJ_per_K2_per_mol_of_atoms": 1.3, "density_g_per_cm3": 9.55, "volume_Å3_per_atom": 11.41, "magnetic_order": "ferromagnetic", "kind_of_order_is_decided_in_this_method": false, "net_moment_μB_per_formula_unit": 16.38, "formation_energy_with_spin_orbit_eV_per_atom": -0.23, "band_gap_with_spin_orbit_eV": 0.0, "states_at_fermi_level_with_spin_orbit_per_eV_per_atom": 0.55, "dimensions_of_bonding": 3, "is_polar": false, "nearest_neighbours_Å": {"Mn–Ni": 2.49, "Ni–Ni": 2.51, "Ta–Ni": 2.53}, "neighbours": {"Ta": "12 Ni (4 at 2.53 and 8 at 2.55 Å) [cuboctahedron]", "Mn1 and Mn2": "12 Ni at 2.49 to 2.55 Å [cuboctahedron]", "Ni1": "4 Ta at 2.53 Å and 8 Ni at 2.55 Å [cuboctahedron]", "Ni2 and Ni3": "8 Ni at 2.51 to 2.53 Å and 4 Mn at 2.53 Å [cuboctahedron]", "Ni4": "8 Ni (2 at 2.51, 4 at 2.53 and 2 at 2.55 Å), 2 Ta at 2.55 Å and 2 Mn at 2.55 Å [cuboctahedron]", "Ni5": "4 Mn (2 at 2.49 and 2 at 2.51 Å) and 8 Ni (2 at 2.51 and 6 at 2.53 Å) [cuboctahedron]"}, "shortest_distances_of_other_pairs_Å": {"Mn–Mn": 3.48, "Ta–Ta": 3.58, "Ta–Mn": 3.64}, "lowest_mixture_of_other_formulas": [{"formula": "MnNi3", "space_group": "Pm-3m", "share_of_atoms": 0.75, "formation_energy_eV_per_atom": -0.203, "structure_is_from": "the Materials Project"}, {"formula": "TaNi3", "space_group": "I4/mmm", "share_of_atoms": 0.25, "formation_energy_eV_per_atom": -0.341, "structure_is_from": "the Materials Project"}], "energy_above_that_mixture_meV_per_atom": 8}, "structure": {"cell": {"a": 3.581, "c": 14.233}, "sites": [["Ta", "1a", 0, 0, 0], ["Mn", "1b", 0, 0, 0.5], ["Mn", "2g", 0, 0, 0.2555], ["Ni", "1c", 0.5, 0.5, 0], ["Ni", "1d", 0.5, 0.5, 0.5], ["Ni", "2h", 0.5, 0.5, 0.2512], ["Ni", "4i", 0, 0.5, 0.1277], ["Ni", "4i", 0, 0.5, 0.3768]], "relaxed_in": "r²SCAN", "before_relaxation": {"source": "a calculated one from the Alexandria database", "space_group": "P4/mmm", "cell": {"a": 3.599, "c": 14.384}, "sites": [["Ta", "1a", 0, 0, 0], ["Mn", "1b", 0, 0, 0.5], ["Mn", "2g", 0, 0, 0.2555], ["Ni", "1c", 0.5, 0.5, 0], ["Ni", "1d", 0.5, 0.5, 0.5], ["Ni", "2h", 0.5, 0.5, 0.2519], ["Ni", "4i", 0, 0.5, 0.128], ["Ni", "4i", 0, 0.5, 0.3771]]}}, "notes_on_the_results": {"notes": ["Another state ties with parallel spins, which are shown by convention.", "The relaxed crystal is itself among the listed phases, one from Alexandria.", "The magnetic order is undecided, since the lowest states are too close to rank with confidence."]}, "run_times": {"relaxation_and_ground_state": ["The learned potential PET-OMat, first guess at the structure, which DFT may not use (16 atoms): 10 s on 4 vCPUs (AMD EPYC).", "r²SCAN single point, 14 runs (spin-polarised): from 13 s (16 atoms, 50 k-points) to 6.9 min (64 atoms, 64 k-points, light settings) on 4 vCPUs, summing to 30 min.", "r²SCAN single point, 8 runs (spin-polarised): from 18 s (32 atoms, 98 k-points, light settings) to 2.7 min (32 atoms, 676 k-points) on 16 vCPUs, summing to 7.7 min.", "r²SCAN relaxation (16 atoms, 256 k-points, spin-polarised, 5 steps): 33 s on 16 vCPUs (Intel Xeon).", "r²SCAN single point with band energies (16 atoms, 1,352 k-points, bands at 141 k-points, spin-polarised): 5.9 min on 4 vCPUs (Intel Xeon Platinum 8124M).", "r²SCAN single point with density of states (16 atoms, 98 k-points, 784-point k-mesh for the density of states, spin-polarised): 36 s on 4 vCPUs (AMD EPYC 9R45).", "r²SCAN+SOC single point with density of states (16 atoms, 98 k-points, 784-point k-mesh for the density of states): 3.3 min on 4 vCPUs (Intel Xeon Platinum 8488C).", "Together these used 4.9 vCPU-hours."]}}